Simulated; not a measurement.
{"formula": "BaSr5Zn4", "space_group": "P4/mmm", "property": "magnetic ground state among collinear orders", "method": {"name": "r²SCAN", "program": "dft", "known_error": "On metals with no moment on V to Ni or in an f shell in our tests, it told rightly whether a magnet has a net moment or is an antiferromagnet in 4 of 7, gave moments to 7 of 18 that have no magnetic order, and made weak magnets' moments several times too large. Its competing phases and elements may have used any of our builds. Put on one zero, their energies agreed within 0.13 meV per atom in nine of ten, but about one magnetic run in fifty ended in another state."}, "notes": ["The moments are spins alone, and a site's is that within a sphere whose radius is about 0.4 of its atom's shortest bond.", "A label such as Zn1 counts that element's sites, in the structure's order.", "The polarisation is averaged over about 0.1 eV."], "caution": "Some of these results are doubtful; see the notes after them.", "values": {"magnetic_order": "ferromagnetic", "kind_of_order_is_decided_in_this_method": false, "net_moment_μB_per_formula_unit": 0.31, "magnetisation_T": 0.01, "site_moments_μB": {"Ba": 0.09, "Zn1": -0.03, "Zn2": 0.03}, "spin_polarisation_at_fermi_level_percent": 7, "list_of_orders": [{"order": "parallel spins", "energy_meV_per_magnetic_atom": 0}, {"order": "spins opposed in all of the Ba–Ba pairs at 22.46 Å", "energy_meV_per_magnetic_atom": 4.1}, {"order": "no moments", "energy_meV_per_magnetic_atom": 16.6}]}, "structure": {"cell": {"a": 3.942, "c": 22.458}, "sites": [["Ba", "1a", 0, 0, 0], ["Sr", "1d", 0.5, 0.5, 0.5], ["Sr", "2h", 0.5, 0.5, 0.1596], ["Sr", "2h", 0.5, 0.5, 0.3288], ["Zn", "2g", 0, 0, 0.2414], ["Zn", "2g", 0, 0, 0.4153]], "relaxed_in": "r²SCAN", "starting_structure": "a calculated one from the Alexandria database"}, "ground_state": {"method": "r²SCAN", "program": "dft", "energy_above_hull_meV_per_atom": 38}, "notes_on_the_results": {"notes": ["By their coarse meshes of k-points, the list's energies can be several meV off.", "The magnetic order is undecided, since the lowest states are too close to rank with confidence. One of them has opposed spins and no net moment, and the values are for another. DFT often gives a metal weak moments that the real one lacks, so this one's may not be real.", "No state is clearly lower than this one, of those found from eight collinear starts. The list's distances and energies, per Ba, are from rougher runs with fewer k-points, on the structure relaxed from parallel spins. With the full k-points, and relaxed only where that promised a gain, the best other state lies 1.3 meV per Ba higher. Most of the moment lies outside the spheres of the atoms that count as magnetic, so these energies aren't couplings between those atoms' spins. One rougher run, whose opposed spins are slight within the atomic spheres, ended 3.7 meV per Ba below parallel spins, and isn't counted among the other states."]}}